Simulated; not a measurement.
{"formula": "Sn2GeSi", "space_group": "I-42d", "property": "spin–orbit splittings at the band edges", "method": {"name": "r²SCAN with spin–orbit coupling", "program": "dft", "known_error": "In our tests on 11 semiconductors with no atom heavier than tellurium, r²SCAN's split-off energies were typically 5% under the measured ones (in Carrier and Wei, arXiv:cond-mat/0403409), while its gaps are usually too narrow, and its spin splittings have had only one test against measurement (Sakano et al., arXiv:1205.3005)."}, "notes": ["The bands, and so the gap, were made self-consistent with spin–orbit coupling, with no atom moved.", "The remaining notes are on the crystal's structure and ground state.", "The ground state's two gaps alone don't show whether spin–orbit coupling has inverted the bands.", "With spin–orbit coupling a gap in r²SCAN is usually too narrow, unless the bands are inverted, so it needn't be nearer the real one than the gap without."], "caution": "Some of these results are doubtful; see the notes after them.", "values": {"r²SCAN_gap_without_the_coupling_eV": 0.31, "r²SCAN_gap_with_the_coupling_eV": 0.2, "valence_top_at": "Γ", "conduction_bottom_at": "Γ", "valence_split_off_energy_eV": 0.36, "valence_spin_splitting_meV": 0, "valence_spin_splitting_coefficient_α_eV_Å": "under 0.05", "conduction_spin_splitting_meV": 0, "conduction_spin_splitting_coefficient_α_eV_Å": "under 0.05"}, "structure": {"cell": {"a": 6.071, "c": 12.134}, "sites": [["Sn", "8d", 0.2558, 0.25, 0.125], ["Ge", "4a", 0, 0, 0], ["Si", "4b", 0, 0, 0.5]], "relaxed_in": "r²SCAN", "starting_structure": "a calculated one from the Alexandria database"}, "ground_state": {"method": "r²SCAN", "program": "dft", "energy_above_hull_meV_per_atom": 91, "magnetic_order": "none"}, "notes_on_the_results": {"notes": ["In so narrow a gap the coupling may have inverted the bands, which this calculation doesn't check.", "Without the coupling, the valence edge at Γ has three levels within 6.6 meV. With it, the second pair of levels there lies 4.5 meV lower than the first, and the third 365 meV lower. That fits one threefold level which the crystal field has split, with a split-off energy of 363 meV, though the levels' orbitals weren't examined.", "Without the coupling, the conduction edge isn't a threefold level that lies clear of the other bands, so it gets no split-off energy.", "Spins at the valence edge: the band's two branches lie within 1 meV of each other. Near Γ they have no splitting that is linear in k, or one with a coefficient under 0.05 eV Å.", "Spins at the conduction edge: the band's two branches lie within 1 meV of each other. Near Γ they have no splitting that is linear in k, or one with a coefficient under 0.05 eV Å.", "The remaining notes are on the crystal's structure and ground state.", "In r²SCAN, a gap as narrow as this crystal's is often half the real one, or less."]}, "run_times": {"this_property": ["r²SCAN+SOC single point with band energies (8 atoms, 75 k-points, with a search for the band edges over many further k-points): 32 s on 16 vCPUs (AMD EPYC)."]}}